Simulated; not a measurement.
{"formula": "CsPrZnTe3", "space_group": "Cmcm", "property": "infrared spectrum", "method": {"name": "r²SCAN+rVV10, from the harmonic vibrations at Γ and the Born charges, with the response to a field in r²SCAN", "program": "our DFT code", "known_error": "In our tests of r²SCAN on 200 measured infrared and Raman lines of 41 crystals, half of the frequencies were within 1.6% and nine in ten within 7%, soft ones worst, but no intensity was compared with a measurement; none of those tests used our PAW files with 4f in the core."}, "notes": ["By symmetry, the optical modes are 5Ag + 4B1g + B2g + 5B3g, seen in Raman spectra alone; 6B1u + 6B2u + 4B3u, seen in infrared spectra alone; and 2Au, seen in neither.", "Only a few kinds of bond are examined in naming a mode's motion, so it may also stretch others.", "The lines are at their harmonic, transverse frequencies. Stability away from Γ wasn't calculated. Intensities are areas, averaged over directions and for a mole of the formula as it's written. A relative one has the largest as 100, and is null where symmetry forbids the line. Brackets give the direction of the field that is absorbed. Only the main shares of the kinetic energy are given.", "The values leave out spin–orbit coupling.", "The remaining notes are on the crystal's structure and ground state.", "Pr is calculated as trivalent, with its 4f electrons held in the core, so their moment and levels are left out. Its PAW file is pslibrary's, regenerated with an added f projector that was set by agreement with VASP.", "The gap in r²SCAN+rVV10 is typically 20 to 30% too narrow, by our tests.", "With spin–orbit coupling a gap in r²SCAN+rVV10 is usually too narrow, so it needn't be nearer the real one than the gap without.", "The ground state's values with spin–orbit coupling are our DFT code's without it, plus the changes that VASP finds in r²SCAN, since our DFT code can't add it with our PAW files that hold 4f electrons in the core."], "caution": "The crystal's structure or ground state is in some doubt; see the notes after the results.", "structure": {"cell": {"a": 4.498, "b": 16.671, "c": 12.006}, "sites": [["Cs", "4c", 0, 0.2576, 0.25], ["Pr", "4a", 0, 0, 0], ["Zn", "4c", 0, 0.5409, 0.25], ["Te", "4c", 0, 0.9417, 0.25], ["Te", "8f", 0, 0.3729, 0.565]], "relaxed_in": "r²SCAN+rVV10", "starting_structure": "a measured one from the Crystallography Open Database"}, "values": {"infrared_active_lines": 16, "strongest_line_cm-1": 106, "its_intensity_km_per_mol": 343, "total_intensity_km_per_mol": 913, "highest_polar_longitudinal_frequency_cm-1": 192, "lines": [{"frequency_cm-1": 22, "symmetry": "B1u (∥ c)", "relative_intensity": 0, "raman_active": false, "kinetic_energy": "Te 42%, Pr 29%, Cs 29%"}, {"frequency_cm-1": 39, "symmetry": "Au", "relative_intensity": null, "raman_active": false, "kinetic_energy": "Te 54%, Pr 46%"}, {"frequency_cm-1": 42, "symmetry": "B1g", "relative_intensity": null, "raman_active": true, "kinetic_energy": "Cs 49%, Te 34%, Zn 17%"}, {"frequency_cm-1": 43, "symmetry": "Ag", "relative_intensity": null, "raman_active": true, "kinetic_energy": "Te 49%, Cs 30%, Zn 21%"}, {"frequency_cm-1": 43, "symmetry": "B3g", "relative_intensity": null, "raman_active": true, "kinetic_energy": "Cs 89%"}, {"frequency_cm-1": 56, "symmetry": "B3u (∥ a)", "relative_intensity": 0, "raman_active": false, "kinetic_energy": "Te 33%, Pr 30%, Cs 25%"}, {"frequency_cm-1": 58, "symmetry": "B1u (∥ c)", "relative_intensity": 4, "raman_active": false, "kinetic_energy": "Cs 52%, Te 28%, Pr 16%"}, {"frequency_cm-1": 59, "symmetry": "B3g", "relative_intensity": null, "raman_active": true, "kinetic_energy": "Te 68%, Zn 25%"}, {"frequency_cm-1": 59, "symmetry": "B2u (∥ b)", "relative_intensity": 0, "raman_active": false, "kinetic_energy": "Te 62%, Zn 19%, Pr 17%"}, {"frequency_cm-1": 60, "symmetry": "B3u (∥ a)", "relative_intensity": 0, "raman_active": false, "kinetic_energy": "Cs 55%, Zn 23%, Te 21%"}, {"frequency_cm-1": 61, "symmetry": "B1g", "relative_intensity": null, "raman_active": true, "kinetic_energy": "Cs 47%, Zn 28%, Te 25%"}, {"frequency_cm-1": 64, "symmetry": "B1u (∥ c)", "relative_intensity": 12, "raman_active": false, "kinetic_energy": "Te 53%, Pr 37%"}, {"frequency_cm-1": 66, "symmetry": "Ag", "relative_intensity": null, "raman_active": true, "kinetic_energy": "Cs 65%, Te 27%"}, {"frequency_cm-1": 70, "symmetry": "B2u (∥ b)", "relative_intensity": 10, "raman_active": false, "kinetic_energy": "Cs 78%, Te 15%"}, {"frequency_cm-1": 93, "symmetry": "B2g", "relative_intensity": null, "raman_active": true, "kinetic_energy": "Te 100%"}, {"frequency_cm-1": 97, "symmetry": "B1g", "relative_intensity": null, "raman_active": true, "kinetic_energy": "Te 97%"}, {"frequency_cm-1": 98, "symmetry": "B2u (∥ b)", "relative_intensity": 0, "raman_active": false, "kinetic_energy": "Pr 48%, Te 35%, Zn 17%"}, {"frequency_cm-1": 104, "symmetry": "B1g", "relative_intensity": null, "raman_active": true, "kinetic_energy": "Zn 55%, Te 44%", "motion": "stretches Zn–Te"}, {"frequency_cm-1": 105, "symmetry": "Au", "relative_intensity": null, "raman_active": false, "kinetic_energy": "Pr 54%, Te 46%"}, {"frequency_cm-1": 105, "symmetry": "B3u (∥ a)", "relative_intensity": 12, "raman_active": false, "kinetic_energy": "Te 54%, Pr 29%, Zn 17%"}, {"frequency_cm-1": 106, "symmetry": "B3u (∥ a)", "relative_intensity": 100, "raman_active": false, "kinetic_energy": "Zn 39%, Te 39%, Pr 21%", "motion": "stretches Zn–Te"}, {"frequency_cm-1": 108, "symmetry": "B3g", "relative_intensity": null, "raman_active": true, "kinetic_energy": "Te 95%"}, {"frequency_cm-1": 113, "symmetry": "Ag", "relative_intensity": null, "raman_active": true, "kinetic_energy": "Te 95%"}, {"frequency_cm-1": 118, "symmetry": "Ag", "relative_intensity": null, "raman_active": true, "kinetic_energy": "Te 96%"}, {"frequency_cm-1": 119, "symmetry": "B2u (∥ b)", "relative_intensity": 1, "raman_active": false, "kinetic_energy": "Te 72%, Pr 23%"}, {"frequency_cm-1": 127, "symmetry": "B1u (∥ c)", "relative_intensity": 52, "raman_active": false, "kinetic_energy": "Pr 50%, Te 36%"}, {"frequency_cm-1": 138, "symmetry": "B3g", "relative_intensity": null, "raman_active": true, "kinetic_energy": "Te 99%"}, {"frequency_cm-1": 143, "symmetry": "B1u (∥ c)", "relative_intensity": 43, "raman_active": false, "kinetic_energy": "Te 62%, Pr 38%"}, {"frequency_cm-1": 149, "symmetry": "B2u (∥ b)", "relative_intensity": 8, "raman_active": false, "kinetic_energy": "Pr 66%, Te 33%"}, {"frequency_cm-1": 156, "symmetry": "Ag", "relative_intensity": null, "raman_active": true, "kinetic_energy": "Zn 66%, Te 34%", "motion": "stretches Zn–Te"}, {"frequency_cm-1": 178, "symmetry": "B2u (∥ b)", "relative_intensity": 11, "raman_active": false, "kinetic_energy": "Zn 50%, Te 30%, Pr 20%", "motion": "stretches Zn–Te"}, {"frequency_cm-1": 183, "symmetry": "B3g", "relative_intensity": null, "raman_active": true, "kinetic_energy": "Zn 72%, Te 27%", "motion": "stretches Zn–Te"}, {"frequency_cm-1": 184, "symmetry": "B1u (∥ c)", "relative_intensity": 11, "raman_active": false, "kinetic_energy": "Zn 63%, Te 26%", "motion": "stretches Zn–Te"}]}, "ground_state": {"method": "r²SCAN+rVV10", "program": "our DFT code", "energy_above_hull_meV_per_atom": 0, "magnetic_order_without_4f_moments": "none"}, "notes_on_the_results": {"notes": ["The Born charges, as means over directions and each element's atoms, are 1.42 for Cs, 3.82 for Pr, 1.57 for Zn and −2.27 for Te. A line's dipole needn't follow from the mean Born charges, since their principal values run from 1.11 to 1.89 for Cs, from 1.60 to 5.13 for Pr, from 0.76 to 2.05 for Zn and from −3.53 to −1.15 for Te.", "The remaining notes are on the crystal's structure and ground state.", "The ground state's band edges weren't searched for again with spin–orbit coupling, so its gap with that may be too wide."]}, "run_times": {"this_property": ["Our DFT code, r²SCAN+rVV10 finite-difference Γ-point phonons with their ground state (12 atoms, 48 k-points): 8.2 min on 16 vCPUs (AMD EPYC).", "Our DFT code, r²SCAN DFPT permittivity and Born charges with their ground state (12 atoms, 48 k-points, 256-point k-mesh for the field's response in a reduced basis): 5.6 min on 16 vCPUs (AMD EPYC).", "Together these used 3.7 vCPU-hours."]}}